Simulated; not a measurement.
{"formula": "Pt6AlGe", "space_group": "I-42m", "property": "electric field gradients and quadrupole couplings", "method": {"name": "r²SCAN", "program": "dft", "known_error": "These runs use's own PAW data, which differ from the ground state's."}, "notes": ["The gradients are for atoms at rest. Vzz is the tensor's principal value of largest size. A coupling is the size of eQVzz/h, for the isotope's tabulated quadrupole moment Q (Stone, IAEA, INDC(NDS)-0833, 2021). A site's number counts its element's sites in the structure's order.", "Spin–orbit coupling is left out, which can move the gradients at and beside Pt. In our tests it moved some heavy elements' by next to nothing, and Bi's in Bi₂Se₃ by over half."], "caution": "Some of these results are doubtful; see the notes after them.", "values": {"sites": {"Pt1": {"Vzz_1e21_V_per_m2": -13.9, "asymmetry": 0.71, "Vzz_axis": "along c"}, "Pt2": {"Vzz_1e21_V_per_m2": 13.5, "asymmetry": 0.97, "Vzz_axis": "towards a neighbouring Ge"}, "Al": {"Vzz_1e21_V_per_m2": -1.75, "asymmetry": 0.0, "isotope": "27Al", "quadrupole_coupling_size_MHz": 6.19, "highest_NQR_line_MHz": 1.86}, "Ge": {"Vzz_1e21_V_per_m2": -6.94, "asymmetry": 0.0, "isotope": "73Ge", "quadrupole_coupling_size_MHz": 32.9, "highest_NQR_line_MHz": 5.48}}}, "structure": {"cell": {"a": 5.499, "c": 7.947}, "sites": [["Pt", "4c", 0, 0.5, 0], ["Pt", "8i", 0.1976, 0.1976, 0.2546], ["Al", "2a", 0, 0, 0], ["Ge", "2b", 0, 0, 0.5]], "relaxed_in": "r²SCAN", "starting_structure": "a calculated one, made by putting other elements into a structure from the Materials Project or the Crystallography Open Database and relaxing it with the learned potential PET-OMat"}, "ground_state": {"method": "r²SCAN", "program": "dft", "energy_above_hull_meV_per_atom": 10, "magnetic_order": "none"}, "notes_on_the_results": {"notes": ["By Löwdin's projections in the DFT code, Pt1's d orbitals hold 9.01 electrons, and dxy + dx²−y² − (dxz + dyz)/2 − dz² is +0.01, with z along the axis of Vzz; Pt2's d orbitals hold 9.01 electrons, and dxy + dx²−y² − (dxz + dyz)/2 − dz² is +0.08, with z along the axis of Vzz. These counts move charge from anions to cations, so they compare only between sites with like neighbours, and to about 0.03 electron. A positive imbalance makes Vzz more positive, but uneven p orbitals, which aren't counted, often outweigh it.", "The gradient at Pt1 and Pt2 is what is left of large parts that cancel.", "At Al and Ge, a coarser mesh of k-points may change the gradient by up to a quarter, or by 0.04 × 10²¹ V/m² where it is small.", "We haven't compared a gradient at Pt1 and Pt2 with measurement, so the known error doesn't cover it.", "Where the asymmetry is near 1, Vzz's sign and axis say little.", "The remaining notes are on the crystal's structure and ground state.", "Learned potentials relaxed some other structures of this formula and put them higher, and DFT didn't calculate them, so one may still be lower."]}, "run_times": {"this_property": ["r²SCAN single point with electric field gradients (8 atoms, 15×15×15 k-mesh): 2.4 min on 4 vCPUs (Intel Xeon).", "r²SCAN single point with electric field gradients on a coarser k-mesh as a check (8 atoms, 12×12×12 k-mesh): 46 s on 4 vCPUs (Intel Xeon).", "r²SCAN single point (8 atoms, 9×9×9 k-mesh): 28 s on 4 vCPUs (AMD EPYC).", "Together these used 15 vCPU-minutes."]}}